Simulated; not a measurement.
{"formula": "SiC", "space_group": "F-43m", "property": "pair of antisites", "of": {"defect": "C and Si on each other's sites", "charge": 0}, "method": {"name": "r²SCAN supercell, relaxed in a fixed cell", "program": "dft", "known_error": "It wasn't checked against measurement; in seven tests a larger cell changed it by up to 0.34 eV, and may change it by more where the two atoms aren't neighbours or leave their sites."}, "notes": ["Two nearby atoms of unlike elements, from among C and Si, were exchanged in a supercell of 78 atoms that repeats every 10.2 Å, and all atoms were relaxed in the fixed cell.", "Only the neutral defect was calculated, though in a crystal with a gap a charged one may cost less.", "The remaining notes are on the crystal's structure and ground state.", "The gap in r²SCAN is typically 20 to 30% too narrow, by our tests."], "caution": "Some of these results are doubtful; see the notes after them.", "values": {"energy_to_exchange_two_nearby_atoms_eV": 5.96}, "structure": {"cell": {"a": 4.356}, "sites": [["Si", "4a", 0, 0, 0], ["C", "4c", 0.25, 0.25, 0.25]], "relaxed_in": "r²SCAN", "starting_structure": "a measured one from the Crystallography Open Database"}, "ground_state": {"method": "r²SCAN", "program": "dft", "energy_above_hull_meV_per_atom": 0, "magnetic_order": "none"}, "notes_on_the_results": {"notes": ["The pair is C–Si (1.89 Å), whose exchange takes 5.96 eV.", "The mean distance to the atoms that were nearest to each site goes from 1.89 to 2.11 Å with Si on C's site and from 1.89 to 1.71 Å with C on Si's site.", "The crystal's gap in r²SCAN is 1.71 eV, and the swap leaves no level deep in it, and no free electrons or holes. Its filled levels lie up to about 0.3 eV above the valence band.", "A learned potential (PET-OMat) gave DFT its first guess, and found no other low minimum by pushing the atoms around this pair, leaving aside any in which it goes back. The relaxation kept any symmetry that the pair has, which may be all that stops its atoms from going back.", "The remaining notes are on the crystal's structure and ground state.", "One structure of this formula that might lie lower, SiC (space group R3m, with 98 atoms in its primitive cell), went uncalculated, so the energy above the hull may be too low."]}, "run_times": {"this_property": ["The learned potential PET-OMat, relaxations of a supercell with an antisite pair (78 atoms, 1 defect position): 23 s on 16 vCPUs (AMD EPYC).", "r²SCAN relaxation in a fixed cell, 2 runs (78 atoms, 2×2×2 k-mesh): 34 s (4 steps) and 77 s (5 steps) on 16 vCPUs.", "r²SCAN single point, 3 runs (78 atoms): from 35 s (2×2×2 k-mesh, spin-polarised) to 44 s (3×3×3 k-mesh) on 16 vCPUs, summing to 2.0 min.", "r²SCAN single point, 2 runs (2 atoms): 2 s (312 k-points) and 3 s (1,053 k-points) on 4 vCPUs (AMD EPYC).", "Together these used 68 vCPU-minutes.", "Its runs, timed or not, include those on the perfect crystal."]}}